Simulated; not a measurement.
{"formula": "TiTaMoCo", "space_group": "F-43m", "property": "altermagnetism and spin splitting", "method": {"name": "r²SCAN", "program": "dft", "known_error": "Its classing of a given order agreed with a second analysis for all 137 antiferromagnets in our tests, so it is as sure as the calculated order and structure."}, "notes": ["The values leave out spin–orbit coupling.", "The remaining notes are on the crystal's structure and ground state.", "r²SCAN puts the magnetic metals Cr, Fe and Co too low in energy beside many of their compounds, so one that has been made can seem unstable, most of all where that element is among its competing phases.", "r²SCAN can give a metal moments that are too large, or that the real one lacks, and can choose the wrong order."], "structure": {"cell": {"a": 6.203}, "sites": [["Ti", "4a", 0, 0, 0], ["Ta", "4b", 0.5, 0.5, 0.5], ["Mo", "4c", 0.25, 0.25, 0.25], ["Co", "4d", 0.75, 0.75, 0.75]], "relaxed_in": "r²SCAN", "starting_structure": "a calculated one from the Alexandria database"}, "values": {"is_altermagnet": false, "largest_spin_moment_within_a_sphere_μB": 1.14}, "ground_state": {"method": "r²SCAN", "program": "dft", "energy_above_hull_meV_per_atom": 94, "magnetic_order": "antiferromagnetic"}, "notes_on_the_results": {"notes": ["In the calculated order, spins are opposed in 2/3 of the Co–Co pairs at 4.39 Å and in none at 6.20 Å. The real crystal's pattern can be another.", "It isn't an altermagnet, since a translation takes one spin's atoms to the other's, which makes the two spins' bands the same at every k-point. None of the orders that were searched is one."]}}